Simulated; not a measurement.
{"formula": "NiCl2", "space_group": "R-3m", "property": "relaxed structure and ground state", "method": {"name": "AM05", "program": "VASP 6.6.1", "in_general": "The crystal is relaxed with density functional theory in VASP, a plane-wave PAW code, using AM05, a GGA functional, with spin. DFT starts from a learned potential's guess (PET-MAD or PET-OMat) where that lies near the starting structure, and from the starting structure too where the guess goes far. A few collinear magnetic orders are tried wherever a moment survives, and the relaxation keeps the starting symmetry unless such an order lowers it. All this is at 0 K, for perfectly ordered crystals, without zero-point energy, spin–orbit coupling, a Hubbard U or long-range dispersion forces. VASP gives the energies, forces and stresses, and our own optimiser moves the atoms and the cell, with the stress corrected for the finite cutoff."}, "caution": "Some of these results are doubtful; see the notes after them.", "values": {"volume_Å3_per_atom": 31.22, "density_g_per_cm3": 2.3, "band_gap_eV": 0.86, "least_direct_gap_eV": 1.16, "magnetic_order": "ferromagnetic", "net_spin_moment_μB_per_formula_unit": 2.0, "largest_atomic_spin_moment_μB": 1.43}, "structure": {"cell": {"a": 3.433, "c": 27.531}, "sites": [["Ni", "3a", 0, 0, 0], ["Cl", "6c", 0, 0, 0.2868]], "relaxed_in": "AM05", "starting_structure": "a measured one from the Crystallography Open Database", "before_relaxation": {"space_group": "R-3m", "cell": {"a": 3.483, "c": 17.4}, "sites": [["Ni", "3a", 0, 0, 0], ["Cl", "6c", 0, 0, 0.2551]]}}, "measured": ["The calculation began from the structure of COD 2310380 (Ferrari et al., Acta Crystallographica 16, 846, 1963)."], "notes_on_the_results": {"notes": ["Relaxed NiCl₂: space group R-3m, 3 atoms in the primitive cell, 31.22 Å³ per atom, 2.30 g/cm³", "Neighbours: Ni has 6 Cl at 2.36 Å [NiCl₆ octahedron, angles 87 to 93°]. Cl has 3 Ni at 2.36 Å. The shortest Ni–Ni distance is 3.43 Å.", "The strongest bonds, judged by their lengths, form layers, and the shortest contact between those is Cl–Cl at 6.91 Å.", "DFT ends in this structure from a learned potential's guess, which lay near the starting structure.", "Elemental Cl couldn't be calculated in AM05, so there is no formation energy.", "Magnetism: undecided, since no order with opposed spins converged. The results here are for parallel spins, which make it ferromagnetic, with a net moment of 2.00 μB per formula unit (μ₀M = 0.249 T). The moments within atomic spheres, whose radii are about 0.4 of each atom's shortest bond and so grow with it, are Ni 1.43, Cl 0.23 μB.", "No other order converged.", "Band gap (AM05): 0.86 eV, from the top of the valence bands at Γ in the majority spin to the bottom of the conduction bands at a point near k = (0.22, 0, 0.88) in the other. The least direct gap within one spin is 1.16 eV, at a point near k = (0.23, 0, 1.23). Here k is in the reciprocal axes of the conventional cell."], "on_the_method": {"caveats": ["Its layers, chains or molecules are all but unbound in this functional, so its volume probably depends on where the relaxation stopped."]}}, "run_times": {"this_calculation": ["VASP, AM05 single point, 6 runs (spin-polarised): from 18 s (3 atoms, 256 k-points, light settings) to 10 min (3 atoms, 392 k-points) on 16 vCPUs, summing to 17 min.", "The learned potential PET-OMat, finite-difference Hessian to precondition DFT's relaxation, 5 runs (3 atoms): 9 to 13 s each on 4 vCPUs (AMD EPYC), summing to 54 s.", "VASP, AM05 relaxation, 5 runs (3 atoms, spin-polarised): from 42 min (98 k-points, 6 steps) to 84 min (98 k-points, 10 steps) on 16 vCPUs, summing to 5.0 h.", "VASP, AM05 single point, with its SCF unconverged, 13 runs (light settings): from 5.3 min (3 atoms, 100 k-points) to 76 min (12 atoms, 64 k-points, spin-polarised) on 16 vCPUs, summing to 4.9 h.", "VASP, check of an input that wasn't run, unfinished, 7 runs: 2 s each on 16 vCPUs, summing to 14 s.", "VASP, AM05 single point with band energies (3 atoms, 196 k-points, bands at 203 k-points, spin-polarised): 6.8 min on 16 vCPUs (Intel Xeon).", "Together these used 165 vCPU-hours."]}}